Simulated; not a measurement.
{"title": "A matched pair for the selective deposition of ZrO₂: Zr(NMe₂)₄, with SiMe₂(NMe₂)₂ as the inhibitor, on W(110) and on SiO₂", "precursor": "Zr(NMe₂)₄ [tetrakis(dimethylamido)zirconium]", "inhibitor": "SiMe₂(NMe₂)₂ [bis(dimethylamino)dimethylsilane]", "co-reactant": "H₂O [water]", "series": ["Selective deposition: each precursor, after SiMe₂(NMe₂)₂ [bis(dimethylamino)dimethylsilane], on two surfaces. The first is bare W(110), and the second is amorphous SiO₂ with 4.1 OH per nm²", "Selective deposition: Zr(NMe₂)₄ [tetrakis(dimethylamido)zirconium], after each inhibitor, on two surfaces. The first is bare W(110), and the second is amorphous SiO₂ with 4.1 OH per nm²"], "method": "Plane-wave PAW DFT, on periodic slabs. Learned potentials quenched any glass and proposed the poses and paths, and r²SCAN+rVV10 refined the lowest, so it gives the structures, bond lengths and charges. The other functionals' energies are single points on those structures, with hybrids only where the slab has a gap. A lower pose or path may exist, and only a few sorts of first reaction were searched. On a layer those were up to three sorts at what is left of the surface, and one attack on the inhibitor.", "known_errors": "Such calculations failed our test of whether they predict a measured selectivity. A kinetic rule, which we fixed beforehand, turned their energies into a call of growth on one surface, on the other, or with no selectivity. It was right for 22 of 50 published cases (44%), where always saying “no selectivity” is right for 25. Of the 25 selective cases it got 6 and had 3 backwards, and it called 9 of the other 25 selective. Where all the functionals agreed it was right for 19 of 38. On 24 further cases it got 11, as does that same guess. This tests the slabs, the energies and that rule together, and says nothing of any one energy's accuracy. The simpler comparisons of rates that are given here weren't tested themselves, and neither they nor the methods' agreement should be read as a forecast of whether or where a film grows. Each surface is one small, ideal patch, which is taken to stay as it is. A rate is that of the most reactive site that was found, however scarce, so a face with few such sites can seem as reactive as one with many. Steps, grain boundaries, dirt, later reactions, the precursor's decomposition in the gas and the growth of nuclei are left out, so a ratio of first steps' rates isn't a film's selectivity. This method's transition states missed our check against measurements: r²SCAN+rVV10 put 18 of 19, mostly of small molecules on silicon and metals, lower against the gas than experiments do, and was off by 0.38 eV on average (76% of their mean size, or 3.7 decades in a rate at 250 °C), and rev-vdW-DF2 by 0.30 eV (59%). A second check judged r²SCAN+rVV10's mean errors by pass marks that we fixed beforehand. Its measurements are mostly of small molecules, and its desorptions mostly of weakly bound ones, near 200 K. The 55 free-energy barriers to desorption from metals were 22% off, mostly too high, which passes, but is no better than guessing one value for all (rev-vdW-DF2 was 30% off, mostly too low, and misses). Without Au and Ag r²SCAN+rVV10's error is 32%, which would miss. The 31 on bare oxides and graphite were 18% off, which passes (rev-vdW-DF2 was 29% off, and misses). The 20 prefactors of desorption were 1.5 decades off, mostly too high, which only just passes, but is no better than guessing one value for all. The 16 free-energy barriers to a first reaction on metals were 26% off, mostly too low, which misses (rev-vdW-DF2 was 26% off, mostly too low, and misses). The 14 free-energy barriers to a layer's decomposition on metals were 51% off, mostly too high, which misses, and is no better than guessing one value for all (rev-vdW-DF2 was 50% off, and misses). The worst was four times too high, in a perfect layer that left its fragments no free site, and 3 more layers gave no value. The 10 chances that a precursor reacts at a collision were 4.2 decades off, too high in 8, which misses, and is no better than guessing one value for all (rev-vdW-DF2 was 4.0 decades off, too high in 8, and misses). About half of those references are our estimates from the dose that saturates a face, whereas the calculation is for its best site. The 12 chances that H₂ or CH₄ reacts at a collision with a metal were 1.6 decades off, too high in 12, which passes (rev-vdW-DF2 was 1.0 decades off, too high in 10, and passes). The 43 full layers' densities were 27% off, which misses. On metals the outcome was right for 42 of 43 molecules that react on heating, and 18 of 27 that leave whole, which misses. Another 5 of its slowest cases hadn't ended. No rate was checked for a precursor of Mo, Ru or Hf, on a native oxide, or for any precursor on a layer. The SiO₂ slab isn't in its lowest form. The values here count from the slab as it was prepared, unless they say otherwise.", "definitions": "Energies are electronic ones, in eV, with no zero-point term. A binding energy, a top and a reaction energy count from the surface and the molecule apart, and are negative where they lie lower. A reaction's top is its highest saddle, or what stands in for one, and its products may lie higher still. Its barrier is that top above the whole molecule's bound state, as it's given. No barrier was searched between that state and the gas or a path's start, so the desorption barrier is taken as the binding's size. A reaction's values are those of the site where its path was followed, and its product may lie lower at another. A table of the fastest reaction's rates takes each method's own fastest at each temperature. But on a layer each reaction's way in from the gas was followed too, and gives the top where it's the harder step. A layer's loss counts from the intact layer, with any co-reactant apart. It's that of one of the better-held molecules, so a weaker one may go sooner, and the last ones later. A method that has no value for it is given r²SCAN+rVV10's in the fates. Those and the uptakes are a freshly dosed layer's, before any co-reactant. A star marks what is bound to the surface, and ·H a molecule or ligand that has taken up a hydrogen.", "rates": {"about": "Rates are by transition-state theory, from each named method's energies on r²SCAN+rVV10's structures, with a value for each temperature. The spread is the range of the methods' logarithms. rev-vdW-DF2 and optB88-vdW are close kin, so their agreement shows little. Gases are ideal, with their translation, rigid rotation, symmetry number and spin. Calculated vibrations are r²SCAN+rVV10's harmonic ones, of the whole molecule and of the surface's light atoms that it engages. A small imaginary one counts as real, and any under 50 cm⁻¹ is raised to that. Estimated vibrations come from a rule of ours, which turns a gas's rigid motions into soft vibrations and is fitted to calculated ones, so their prefactors are only typical ones. On 919 calculated states, most of them outside that fit, it misses the free energy's thermal part by 12% on average (about 13-fold in a rate at 280 °C), and by far more with bulky ligands, so it's shifted to match a like calculated state where there is one. For a bulky precursor that is bonded or reacting on an insulator's layer, that shift instead comes from fits of ours to how tightly its structure is held, made on about 4,000 calculated states. With each face left out in turn, they miss those states' thermal part by 5% on average (about threefold in a rate at 250 °C). They're less sure in the most crowded states, and at a top that is no saddle. On a conductor's layer the same fits are used, and are less sure, since they were made on insulators. They're corrected there by half of their mean miss on the clean face, for that precursor or else for others. Every site is taken to cover 0.2 nm², to match the calculated one, to ignore its neighbours and to trap each molecule that strikes it while it's empty. Desorption follows from that by detailed balance. “At once” marks a constant over kT/h, about 10¹³ s⁻¹, where this theory fails and no spread is given. A reaction's rate is how fast an unreacted site is converted for good, if that were its only reaction. A product can fall back until its by-product leaves, or until a further step uses it up, which is assumed to take a second. Only the time that a site spends unreacted is counted, so a rate can exceed that step's. A reaction with no barrier, whose product lies below the bound molecule, is taken straight from the gas, with no wait as that molecule, so its rate is an upper limit. A layer's group that leaves as a molecule counts as lost only once it's in the gas. An H atom that splits off an arriving molecule on a metal is assumed not to return. The rate includes the wait for a molecule, so it can't exceed the collisions, and methods that all reach that limit may still differ on the barrier. Tunnelling, other conformers and a weakly bound molecule's free gliding are left out, so the spread isn't the whole error. These are single steps on an ideal face, and not rates of growth.", "celsius": [150, 250, 350], "pressures_Pa": {"precursor": 10, "inhibitor": 100, "co-reactant": 100}}, "surfaces": {"W(110)": {"is": "bare W(110)", "work_function_eV": {"r²SCAN+rVV10": 4.99}}, "SiO₂": {"is": "amorphous SiO₂ with 4.1 OH per nm²", "note": "This is one patch of 1.5 nm² of one glass, whose sites differ from each other and from other patches'. It has strained small rings, and hollows about 5 Å deep.", "slab's_band_edges_from_the_vacuum_eV": {"r²SCAN+rVV10": {"highest_filled": -8.15, "lowest_empty": -1.93}, "HSE06-D3(BJ)": {"highest_filled": -9.09, "lowest_empty": -1.75}}}}, "precursor_on_the_clean_surfaces": {"W(110)": {"cell": "1.13 nm², 64 atoms before the gas, 3×3 k-points and 510 eV", "whole_molecule": {"held_by": "3 bonds between its Zr and the face's W and 3 bonds between its N and the face's W", "shortest_distances_Å": {"its Zr to the face's W": 2.99, "its N to the face's W": 2.27}, "its_most_stretched_bond": "Zr–N, by 8%", "bader_charge_of_the_bound_molecule_e": -0.42, "binding_energy_eV": {"r²SCAN+rVV10": -4.17, "rev-vdW-DF2": -3.57, "optB88-vdW": -3.51, "spread": "0.66 eV (16%)"}, "vibrations": "calculated", "desorption": {"log10_prefactor_per_second_at_250_C": 24.2, "log10_rate_constant_per_second": {"r²SCAN+rVV10": [-25.2, -15.7, -9.4], "rev-vdW-DF2": [-18.1, -10.0, -4.5], "optB88-vdW": [-17.4, -9.4, -4.1], "spread": [7.8, 6.3, 5.3]}}}, "fastest_reaction_by_r²SCAN+rVV10_at_250_C": {"equation": "Zr(NMe₂)₄ → C₈H₂₃N₄Zr* + H*, by C–H scission", "doubts": ["Some of these results are doubtful; see the notes after them."], "sort": "scission of one of its C–H bonds", "lengths_at_its_top_Å": {"C–H, parting": 1.48}, "bader_charge_of_the_gas's_atoms_at_its_end_e": -1.43, "barrier_eV": {"r²SCAN+rVV10": 0.39, "rev-vdW-DF2": 0.37, "optB88-vdW": 0.43, "spread": "0.06 eV (15%)"}, "top_eV": {"r²SCAN+rVV10": -3.78, "rev-vdW-DF2": -3.21, "optB88-vdW": -3.09, "spread": "0.69 eV (18%)"}, "reaction_energy_eV": {"r²SCAN+rVV10": -5.18, "rev-vdW-DF2": -4.41, "optB88-vdW": -4.19, "spread": "0.99 eV (19%)"}, "vibrations": "calculated", "log10_prefactor_per_second_at_250_C": 13.2, "notes_on_the_results": {"doubts": ["Its reaction energy is that of a lower form of the product, to which no way was calculated."]}}, "log10_rate_of_the_fastest_reaction_per_site_per_second": {"r²SCAN+rVV10": [4.2, 4.1, 4.1], "rev-vdW-DF2": [4.2, 4.1, 4.1], "optB88-vdW": [4.2, 4.1, 4.1], "spread": [0.0, 0.0, 0.0]}, "other_reactions": [{"equation": "Zr(NMe₂)₄ → Zr(NMe₂)₃* + NMe₂*", "doubts": ["Some of these results are doubtful; see the notes after them."], "r²SCAN+rVV10": {"top_eV": -3.72, "reaction_energy_eV": -4.42}, "notes_on_the_results": {"doubts": ["At 250 °C its product mostly falls back.", "One of its bonds parts where no saddle was located, so its saddle is that of another stage.", "On its path the molecule comes near its periodic image, so the values include that contact."]}}]}}, "inhibitor_on_the_clean_surfaces": {"W(110)": {"cell": "1.13 nm², 64 atoms before the gas, 3×3 k-points and 510 eV", "whole_molecule": {"held_by": "2 bonds between its N and the face's W", "shortest_distances_Å": {"its N to the face's W": 2.38}, "its_most_stretched_bond": "Si–N, by 5%", "bader_charge_of_the_bound_molecule_e": -0.11, "binding_energy_eV": {"r²SCAN+rVV10": -1.95, "rev-vdW-DF2": -1.6, "optB88-vdW": -1.61, "spread": "0.35 eV (18%)"}, "vibrations": "calculated", "desorption": {"log10_prefactor_per_second_at_250_C": 20.9, "log10_rate_constant_per_second": {"r²SCAN+rVV10": [-1.4, 2.9, 5.7], "rev-vdW-DF2": [2.7, 6.2, 8.5], "optB88-vdW": [2.5, 6.1, 8.4], "spread": [4.1, 3.3, 2.8]}}}, "fastest_reaction_by_r²SCAN+rVV10_at_250_C": {"equation": "SiMe₂(NMe₂)₂ → C₆H₁₇N₂Si* + H*, by C–H scission", "sort": "scission of one of its C–H bonds", "lengths_at_its_top_Å": {"C–H, parting": 1.41}, "bader_charge_of_the_gas's_atoms_at_its_end_e": -0.96, "barrier_eV": {"r²SCAN+rVV10": 0.21, "rev-vdW-DF2": 0.23, "optB88-vdW": 0.34, "spread": "0.13 eV (62%)"}, "top_eV": {"r²SCAN+rVV10": -1.74, "rev-vdW-DF2": -1.37, "optB88-vdW": -1.27, "spread": "0.47 eV (27%)"}, "vibrations": "calculated and estimated", "log10_prefactor_per_second_at_250_C": 12.4}, "log10_rate_of_the_fastest_reaction_per_site_per_second": {"r²SCAN+rVV10": [5.3, 5.3, 5.2], "rev-vdW-DF2": [5.3, 5.3, 5.2], "optB88-vdW": [5.3, 5.3, 5.2], "spread": [0.0, 0.0, 0.0]}, "other_reactions": [{"equation": "SiMe₂(NMe₂)₂ → SiMe₂(NMe₂)* + NMe₂*", "doubts": ["Some of these results are doubtful; see the notes after them."], "r²SCAN+rVV10": {"top_eV": -1.76}, "notes_on_the_results": {"doubts": ["On its path the molecule comes near its periodic image, so the values include that contact.", "Its reaction energy is that of a lower form of the product, to which no way was calculated."]}}]}, "SiO₂": {"cell": "1.45 nm², 101 atoms before the gas, 1×1 k-points and 540 eV", "whole_molecule": {"held_by": "2 hydrogen bonds between its N and the face's H", "shortest_distances_Å": {"its N to the face's H": 1.6}, "bader_charge_of_the_bound_molecule_e": 0.17, "binding_energy_eV": {"r²SCAN+rVV10": -1.3, "rev-vdW-DF2": -1.23, "optB88-vdW": -1.45, "HSE06-D3(BJ)": -1.28, "ωB97M-V": -1.21, "spread": "0.24 eV (18%)"}, "vibrations": "calculated", "desorption": {"log10_prefactor_per_second_at_250_C": 20.2, "log10_rate_constant_per_second": {"r²SCAN+rVV10": [5.7, 8.5, 10.3], "rev-vdW-DF2": [6.5, 9.1, 10.9], "optB88-vdW": [3.9, 7.0, 9.1], "HSE06-D3(BJ)": [5.9, 8.6, 10.4], "ωB97M-V": [6.7, 9.3, 11.0], "spread": [2.8, 2.3, 1.9]}}}, "fastest_reaction_by_r²SCAN+rVV10_at_250_C": {"equation": "O–H* + SiMe₂(NMe₂)₂ → O–SiMe₂(NMe₂)* + HNMe₂", "sort": "exchange of its NMe₂ with the face's O–H", "lengths_at_its_top_Å": {"O–H, parting": 1.95, "H–N, forming": 1.02, "Si–O, forming": 2.2}, "barrier_eV": {"r²SCAN+rVV10": 0.5, "rev-vdW-DF2": 0.55, "optB88-vdW": 0.45, "HSE06-D3(BJ)": 0.6, "ωB97M-V": 0.35, "spread": "0.25 eV (50%)"}, "top_eV": {"r²SCAN+rVV10": -0.8, "rev-vdW-DF2": -0.68, "optB88-vdW": -0.99, "HSE06-D3(BJ)": -0.69, "ωB97M-V": -0.86, "spread": "0.31 eV (39%)"}, "desorption_barrier_of_the_by_product_eV": {"r²SCAN+rVV10": 0.41, "rev-vdW-DF2": 0.37, "optB88-vdW": 0.54, "HSE06-D3(BJ)": 0.41, "ωB97M-V": 0.45, "spread": "0.17 eV (41%)"}, "vibrations": "calculated", "log10_prefactor_per_second_at_250_C": 11.3}, "log10_rate_of_the_fastest_reaction_per_site_per_second": {"r²SCAN+rVV10": [3.6, 2.3, 1.4], "rev-vdW-DF2": [2.3, 1.2, 0.4], "optB88-vdW": [4.6, 4.1, 2.9], "HSE06-D3(BJ)": [2.3, 1.2, 0.4], "ωB97M-V": [4.4, 2.9, 1.8], "spread": [2.3, 2.9, 2.5]}}}, "inhibitor_layers": {"W(110)": {"form": "a layer of SiC₄H₁₂N and C₂H₆N from SiMe₂(NMe₂)₂, held by Si–W and N–W bonds (SiMe₂(NMe₂)₂ → SiC₄H₁₂N* + C₂H₆N*)", "molecules_in_the_cell": 2, "molecules_per_nm2": 1.3, "height_Å": 4.6, "bonds_to_the_face_of_its_largest_fragment": {"Si–W": {"for_each_molecule": 2.0, "mean_Å": 2.73}, "N–W": {"for_each_molecule": 1.0, "mean_Å": 2.28}}, "share_of_the_face_hidden_from_above": 0.83, "widest_opening_from_above_Å": 2.0, "widest_opening_with_one_missing_Å": 6.2, "energy_of_adding_the_first_eV": {"r²SCAN+rVV10": -3.34, "rev-vdW-DF2": -3.0, "optB88-vdW": -2.93, "spread": "0.41 eV (12%)"}, "loss_by_heat": {"equation": "C₄H₁₂NSi* → CH₃* + C₃H₉NSi*", "doubts": ["Only the scission of one of each molecule's Si–C bonds was searched. Its other bonds may part far sooner.", "Some of these results are doubtful; see the notes after them."], "top_eV": {"r²SCAN+rVV10": 0.74, "rev-vdW-DF2": 0.73, "optB88-vdW": 0.76, "spread": "0.03 eV (4%)"}, "reaction_energy_eV": {"r²SCAN+rVV10": 0.48, "rev-vdW-DF2": 0.46, "optB88-vdW": 0.49, "spread": "0.03 eV (6%)"}, "vibrations": "calculated and estimated", "log10_rate_of_crossing_its_top_per_molecule_per_second": {"r²SCAN+rVV10": [4.2, 5.9, 7.0], "rev-vdW-DF2": [4.4, 6.0, 7.1], "optB88-vdW": [4.0, 5.7, 6.9], "spread": [0.4, 0.3, 0.2]}, "notes_on_the_results": {"doubts": ["By r²SCAN+rVV10 at 250 °C its product mostly falls back, so its rate of crossing is an upper limit on its decomposing by this path.", "In C₄H₁₂NSi* → CH₃* + C₃H₉NSi* nothing was followed to the gas. Its products lie where the path ended, which may be far above their lowest places. So the molecule may decompose nearly as fast as it crosses that top."]}}, "loss_by_H₂O": {"equation": "C₄H₁₂NSi* + H₂O → C₄H₁₃NOSi + H*", "doubts": ["Some of these results are doubtful; see the notes after them."], "top_eV": {"r²SCAN+rVV10": -0.08, "rev-vdW-DF2": 0.04, "optB88-vdW": 0.07, "spread": "0.15 eV"}, "reaction_energy_with_the_by_product_in_the_gas_eV": {"r²SCAN+rVV10": 0.48, "rev-vdW-DF2": 0.45, "optB88-vdW": 0.45, "spread": "0.03 eV (6%)"}, "vibrations": "calculated", "log10_rate_per_molecule_per_second": {"r²SCAN+rVV10": [-5.7, -0.9, 2.3], "rev-vdW-DF2": [-2.1, 1.9, 2.4], "optB88-vdW": [-2.4, 1.7, 2.1], "spread": [3.6, 2.8, 0.3]}, "notes_on_the_results": {"doubts": ["Its path passes through a minimum at -1.71 eV in r²SCAN+rVV10, and its rate includes the wait there, with another state's vibrations standing in for that minimum's.", "The layer is crowded, in that its weakest molecule gains 0.4 eV less than a lone one in r²SCAN+rVV10. Any one molecule's loss can relieve that, so a fast loss may only thin the layer."]}}}, "SiO₂": {"form": "a layer of SiC₄H₁₂N from SiMe₂(NMe₂)₂, held by Si–O bonds, in place of some of the face's H (SiMe₂(NMe₂)₂ + H* → SiC₄H₁₂N* + C₂H₇N)", "molecules_in_the_cell": 3, "molecules_per_nm2": 2.1, "height_Å": 3.8, "bonds_to_the_face": {"Si–O": {"for_each_molecule": 1.0, "mean_Å": 1.68}}, "share_of_the_face_hidden_from_above": 0.74, "widest_opening_from_above_Å": 4.0, "widest_opening_with_one_missing_Å": 6.1, "face's_protons_left_in_the_cell": {"O–H": 3}, "energy_of_adding_the_first_eV": {"r²SCAN+rVV10": -1.47, "rev-vdW-DF2": -1.4, "optB88-vdW": -1.56, "HSE06-D3(BJ)": -1.49, "ωB97M-V": -1.41, "spread": "0.16 eV (11%)"}, "loss_by_heat": {"equation": "C₄H₁₂NOSi* + H* → C₄H₁₃NOSi", "doubts": ["Some of these results are doubtful; see the notes after them."], "top_eV": {"r²SCAN+rVV10": 2.06, "rev-vdW-DF2": 1.89, "optB88-vdW": 1.96, "HSE06-D3(BJ)": 2.03, "ωB97M-V": 2.03, "spread": "0.17 eV (8%)"}, "reaction_energy_with_the_by_product_in_the_gas_eV": {"r²SCAN+rVV10": 2.52, "rev-vdW-DF2": 2.26, "optB88-vdW": 2.59, "HSE06-D3(BJ)": 2.54, "ωB97M-V": 2.56, "spread": "0.33 eV (13%)"}, "vibrations": "calculated", "log10_rate_per_molecule_per_second": {"r²SCAN+rVV10": [-11.2, -6.6, -3.4], "rev-vdW-DF2": [-9.2, -4.9, -2.0], "optB88-vdW": [-10.5, -5.7, -2.6], "HSE06-D3(BJ)": [-10.9, -6.3, -3.2], "ωB97M-V": [-10.9, -6.3, -3.2], "spread": [2.0, 1.7, 1.4]}, "notes_on_the_results": {"doubts": ["Another proposed path, which might be lower, came to nothing in DFT.", "A path with a saddle 0.22 eV lower was passed over, for its poorer product or its other stages.", "The layer is crowded, in that its weakest molecule gains 0.5 eV less than a lone one in r²SCAN+rVV10. Any one molecule's loss can relieve that, so a fast loss may only thin the layer."]}}, "loss_by_H₂O": {"equation": "C₄H₁₂NSi* + H₂O → C₄H₁₃NOSi + H*", "doubts": ["Some of these results are doubtful; see the notes after them."], "top_eV": {"r²SCAN+rVV10": 0.93, "rev-vdW-DF2": 0.92, "optB88-vdW": 0.92, "HSE06-D3(BJ)": 1.05, "ωB97M-V": 1.04, "spread": "0.13 eV (14%)"}, "reaction_energy_with_the_by_product_in_the_gas_eV": {"r²SCAN+rVV10": 0.35, "rev-vdW-DF2": 0.25, "optB88-vdW": 0.52, "HSE06-D3(BJ)": 0.47, "ωB97M-V": 0.52, "spread": "0.27 eV (77%)"}, "vibrations": "calculated", "log10_rate_per_molecule_per_second": {"r²SCAN+rVV10": [-10.5, -8.3, -6.8], "rev-vdW-DF2": [-10.3, -8.2, -6.7], "optB88-vdW": [-10.3, -8.2, -6.7], "HSE06-D3(BJ)": [-11.8, -9.4, -7.7], "ωB97M-V": [-11.7, -9.3, -7.7], "spread": [1.5, 1.2, 1.0]}, "notes_on_the_results": {"doubts": ["The layer is crowded, in that its weakest molecule gains 0.5 eV less than a lone one in r²SCAN+rVV10. Any one molecule's loss can relieve that, so a fast loss may only thin the layer."]}}}}, "precursor_on_a_full_layer": {"W(110)": {"note": "These take the layer as given, though r²SCAN+rVV10 doesn't show it to stay at 150 or 250 or 350 °C.", "cell": "1.48 nm², with 138 atoms in the slab and its layer, 2×2 k-points and a cutoff of 510 eV", "whole_molecule": {"held_by": "no bond or hydrogen bond, going by distances", "shortest_distances_Å": {"its H to an inhibitor's H": 2.2}, "height_of_its_Zr_above_the_undisturbed_layer's_highest_heavy_atom_Å": 3.1, "bader_charge_of_the_bound_molecule_e": -0.01, "binding_energy_eV": {"r²SCAN+rVV10": -0.8, "rev-vdW-DF2": -0.67, "optB88-vdW": -0.97, "spread": "0.30 eV (37%)"}, "vibrations": "estimated", "desorption": {"log10_prefactor_per_second_at_250_C": 19.0, "log10_rate_constant_per_second": {"r²SCAN+rVV10": [10.8, 12.4, "at once"], "rev-vdW-DF2": [12.4, "at once", "at once"], "optB88-vdW": [8.8, 10.8, 12.1], "spread": [3.6, null, null]}}}, "fastest_reaction_by_r²SCAN+rVV10_at_250_C": {"equation": "Zr(NMe₂)₄ → C₈H₂₃N₄Zr* + H*, by C–H scission, where the product has changes beyond this equation (1 more C–H bond parted)", "doubts": ["Some of these results are doubtful; see the notes after them."], "sort": "scission of one of its C–H bonds", "lengths_at_its_top_Å": {"C–H, parting": 1.57}, "barrier_eV": {"r²SCAN+rVV10": 1.51, "rev-vdW-DF2": 1.6, "optB88-vdW": 1.72, "spread": "0.21 eV (14%)"}, "top_eV": {"r²SCAN+rVV10": 0.71, "rev-vdW-DF2": 0.93, "optB88-vdW": 0.75, "spread": "0.22 eV (31%)"}, "vibrations": "estimated", "log10_prefactor_per_second_at_250_C": 10.8, "notes_on_the_results": {"doubts": ["By r²SCAN+rVV10 at 250 °C its H could return within a second, so its rate holds only if that H is carried off.", "Other bonds changed too, or an inhibitor was pushed up, and the energies include that."]}}, "log10_rate_of_the_fastest_reaction_per_site_per_second": {"r²SCAN+rVV10": [-10.4, -9.3, -8.4], "rev-vdW-DF2": [-13.0, -11.4, -10.2], "optB88-vdW": [-10.9, -9.6, -8.8], "spread": [2.6, 2.1, 1.8]}, "other_reactions": [{"equation": "Zr(NMe₂)₄ → Zr(NMe₂)₃* + NMe₂*", "doubts": ["Some of these results are doubtful; see the notes after them."], "r²SCAN+rVV10": {"top_eV": 0.99}, "notes_on_the_results": {"doubts": ["Its product is a neutral ZrC₈H₂₄N₄ with no bond to the face or the layer, which could desorb. That wasn't calculated, so its rate isn't that of anything's staying, and leaves out any escape before that product falls back.", "The search moved inhibitors by up to 1.7 Å across the face, and the energies include that. No barrier to those moves was calculated, so the layer may block more than this shows.", "Other bonds changed too, or an inhibitor was pushed up, and the energies include that."]}}]}, "SiO₂": {"cell": "1.45 nm², with 152 atoms in the slab and its layer, 1×1 k-points and a cutoff of 540 eV", "whole_molecule": {"held_by": "no bond or hydrogen bond, going by distances", "shortest_distances_Å": {"its H to an inhibitor's H": 2.16}, "height_of_its_Zr_above_the_undisturbed_layer's_highest_heavy_atom_Å": 2.2, "bader_charge_of_the_bound_molecule_e": 0.01, "binding_energy_eV": {"r²SCAN+rVV10": -0.73, "rev-vdW-DF2": -0.64, "optB88-vdW": -1.0, "HSE06-D3(BJ)": -0.77, "ωB97M-V": -0.81, "spread": "0.36 eV (49%)"}, "vibrations": "estimated", "desorption": {"log10_rate_constant_per_second": {"r²SCAN+rVV10": [11.6, "at once", "at once"], "rev-vdW-DF2": [12.7, "at once", "at once"], "optB88-vdW": [8.4, 10.4, 11.8], "HSE06-D3(BJ)": [11.1, 12.6, "at once"], "ωB97M-V": [10.6, 12.3, "at once"], "spread": [4.3, null, null]}}}, "fastest_reaction_by_r²SCAN+rVV10_at_250_C": {"equation": "O–H* + Zr(NMe₂)₄ → O–Zr(NMe₂)₃* + HNMe₂", "sort": "exchange of its NMe₂ with the face's O–H", "lengths_at_its_top_Å": {"O–H, parting": 1.08, "H–N, forming": 1.47, "Zr–O, forming": 2.91}, "barrier_eV": {"r²SCAN+rVV10": 0.48, "rev-vdW-DF2": 0.68, "optB88-vdW": 0.59, "HSE06-D3(BJ)": 0.69, "ωB97M-V": 0.42, "spread": "0.27 eV (56%)"}, "top_eV": {"r²SCAN+rVV10": -0.25, "rev-vdW-DF2": 0.04, "optB88-vdW": -0.41, "HSE06-D3(BJ)": -0.08, "ωB97M-V": -0.39, "spread": "0.45 eV (180%)"}, "reaction_energy_with_the_by_product_in_the_gas_eV": {"r²SCAN+rVV10": -0.8, "rev-vdW-DF2": -0.59, "optB88-vdW": -0.95, "HSE06-D3(BJ)": -0.8, "ωB97M-V": -1.03, "spread": "0.44 eV (55%)"}, "desorption_barrier_of_the_by_product_eV": {"r²SCAN+rVV10": 0.54, "rev-vdW-DF2": 0.33, "optB88-vdW": 0.5, "HSE06-D3(BJ)": 0.32, "ωB97M-V": 0.64, "spread": "0.32 eV (59%)"}, "vibrations": "calculated and estimated", "log10_prefactor_per_second_at_250_C": 10.0}, "log10_rate_of_the_fastest_reaction_per_site_per_second": {"r²SCAN+rVV10": [-3.1, -3.5, -3.7], "rev-vdW-DF2": [-6.5, -6.3, -6.1], "optB88-vdW": [-1.1, -1.9, -2.4], "HSE06-D3(BJ)": [-5.0, -5.1, -5.0], "ωB97M-V": [-1.4, -2.1, -2.6], "spread": [5.4, 4.4, 3.7]}, "other_reactions": [{"equation": "O–[C₄H₁₂NSi]* + Zr(NMe₂)₄ → O–Zr(NMe₂)₃* + [C₄H₁₂NSi]NMe₂, where the inhibitor's group is in square brackets", "doubts": ["Some of these results are doubtful; see the notes after them."], "r²SCAN+rVV10": {"top_eV": 1.12, "reaction_energy_with_the_by_product_in_the_gas_eV": -0.27}, "notes_on_the_results": {"doubts": ["Its saddle wasn't followed down to the reactants and the products."]}}]}}, "precursor_on_a_layer_with_one_molecule_missing": {"W(110)": {"note": "These take the layer as given, though r²SCAN+rVV10 doesn't show it to stay at 150 or 250 or 350 °C.", "cell": "1.48 nm², with 111 atoms in the slab and its layer, 2×2 k-points and a cutoff of 510 eV", "not_searched": ["No further reaction was searched, since in the learned potential the precursor reacts freely with the face itself."], "whole_molecule": {"held_by": "bonding of its N to the face's W and bonding of its Zr to the face's W", "shortest_distances_Å": {"its Zr to the face's W": 3.2, "its N to the face's W": 2.23}, "height_of_its_Zr_above_the_undisturbed_layer's_highest_heavy_atom_Å": -0.7, "bader_charge_of_the_bound_molecule_e": -0.26, "binding_energy_eV": {"r²SCAN+rVV10": -2.53, "rev-vdW-DF2": -2.06, "optB88-vdW": -2.22, "spread": "0.47 eV (19%)"}, "vibrations": "estimated", "desorption": {"log10_prefactor_per_second_at_250_C": 24.8, "log10_rate_constant_per_second": {"r²SCAN+rVV10": [-4.9, 0.8, 4.6], "rev-vdW-DF2": [0.7, 5.3, 8.5], "optB88-vdW": [-1.2, 3.8, 7.1], "spread": [5.6, 4.5, 3.9]}}}, "fastest_reaction_by_r²SCAN+rVV10_at_250_C": {"equation": "Zr(NMe₂)₄ → C₈H₂₃N₄Zr* + H*, by C–H scission", "sort": "scission of one of its C–H bonds", "lengths_at_its_top_Å": {"C–H, parting": 1.48}, "barrier_eV": {"r²SCAN+rVV10": 0.37, "rev-vdW-DF2": 0.34, "optB88-vdW": 0.42, "spread": "0.08 eV (22%)"}, "top_eV": {"r²SCAN+rVV10": -2.16, "rev-vdW-DF2": -1.72, "optB88-vdW": -1.8, "spread": "0.44 eV (20%)"}, "reaction_energy_eV": {"r²SCAN+rVV10": -3.34, "rev-vdW-DF2": -2.68, "optB88-vdW": -2.65, "spread": "0.69 eV (21%)"}, "vibrations": "estimated", "log10_prefactor_per_second_at_250_C": 13.1}, "log10_rate_of_the_fastest_reaction_per_site_per_second": {"r²SCAN+rVV10": [4.2, 4.1, 4.1], "rev-vdW-DF2": [4.2, 4.1, 4.1], "optB88-vdW": [4.2, 4.1, 4.1], "spread": [0.0, 0.0, 0.0]}}, "SiO₂": {"cell": "1.45 nm², with 135 atoms in the slab and its layer, 1×1 k-points and a cutoff of 540 eV", "whole_molecule": {"held_by": "no bond or hydrogen bond, going by distances", "shortest_distances_Å": {"its H to the face's O": 2.41}, "height_of_its_Zr_above_the_undisturbed_layer's_highest_heavy_atom_Å": 0.4, "bader_charge_of_the_bound_molecule_e": 0.02, "binding_energy_eV": {"r²SCAN+rVV10": -0.77, "rev-vdW-DF2": -0.69, "optB88-vdW": -1.14, "HSE06-D3(BJ)": -0.92, "ωB97M-V": -0.9, "spread": "0.45 eV (58%)"}, "vibrations": "estimated", "desorption": {"log10_prefactor_per_second_at_250_C": 19.0, "log10_rate_constant_per_second": {"r²SCAN+rVV10": [11.1, 12.6, "at once"], "rev-vdW-DF2": [12.1, "at once", "at once"], "optB88-vdW": [6.7, 9.1, 10.6], "HSE06-D3(BJ)": [9.3, 11.2, 12.4], "ωB97M-V": [9.6, 11.4, 12.6], "spread": [5.4, null, null]}}}, "fastest_reaction_by_r²SCAN+rVV10_at_250_C": {"equation": "O–H* + Zr(NMe₂)₄ → O–Zr(NMe₂)₃* + HNMe₂", "doubts": ["Some of these results are doubtful; see the notes after them."], "sort": "exchange of its NMe₂ with the face's O–H", "reaction_energy_with_the_by_product_in_the_gas_eV": {"r²SCAN+rVV10": -1.34, "rev-vdW-DF2": -1.2, "optB88-vdW": -1.58, "HSE06-D3(BJ)": -1.51, "ωB97M-V": -1.55, "spread": "0.38 eV (28%)"}, "desorption_barrier_of_the_by_product_eV": {"r²SCAN+rVV10": 0.76, "rev-vdW-DF2": 0.62, "optB88-vdW": 0.78, "HSE06-D3(BJ)": 0.62, "ωB97M-V": 0.82, "spread": "0.20 eV (26%)"}, "vibrations": "estimated", "notes_on_the_results": {"doubts": ["No barrier was found on the path to its product, so its rate is an upper limit.", "That nothing hinders its way from the gas is the learned potential's finding alone.", "The search met a form of the layer that lies 0.30 eV below the one that it was given, and its energies count from that."]}}, "log10_rate_of_the_fastest_reaction_per_site_per_second": {"r²SCAN+rVV10": [4.2, 4.1, 4.1], "rev-vdW-DF2": [4.2, 4.1, 4.1], "optB88-vdW": [4.2, 4.1, 4.1], "HSE06-D3(BJ)": [4.2, 4.1, 4.1], "ωB97M-V": [4.2, 4.1, 4.1], "spread": [0.0, 0.0, 0.0]}, "other_reactions": [{"equation": "O–[C₄H₁₂NSi]* + Zr(NMe₂)₄ → O–Zr(NMe₂)₃* + [C₄H₁₂NSi]NMe₂, where the inhibitor's group is in square brackets", "r²SCAN+rVV10": {"top_eV": 0.5, "reaction_energy_with_the_by_product_in_the_gas_eV": -0.38}, "notes_on_the_results": {"doubts": ["The search met a form of the layer that lies 0.30 eV below the one that it was given, and its energies count from that."]}}], "notes_on_the_results": {"doubts": ["The search met a form of the layer that lies 0.30 eV below the one that it was given, and its energies count from that."]}}}, "comparison": {"about": "These are calculated steps on ideal slabs, and no forecast of whether or where a film grows, even where the methods agree. A rule that we built on such steps called 22 of 50 published cases of selective deposition rightly (44%), where always saying “no selectivity” gets 25. What follows comes from the same states as the rates above. The precursor's uptake is how often an empty site gains it for at least a second. Where the bound molecule stays that long, every collision is assumed to count, less any that a calculated saddle before that state turns back. Otherwise it's the collisions times the chance of its likeliest reaction that leaves its central atom there. It has a range where a product can fall back or carry that atom off, or where the whole molecule, if it ignored its neighbours, would fill most sites but leaves within a second, as the further step that uses that state up takes a second or no time. Where r²SCAN+rVV10 has a by-product leave within that second, its calculated exit is the further step, and gives no range. By our own criterion the inhibitor stays where a lone molecule takes the layer's form within 100 s at 100 Pa, and then can't return to the gas within a second. A form that loses an H to a metal, or an acidic one to a bare metallic nitride's N or a metal's adsorbed O (whose hop to the metal is assumed), stays instead unless it's over 0.2 eV uphill in free energy, with that H adsorbed or gone as H₂ at 0.1 Pa, and always where we lack the H's energy. The layer is then taken to be complete, unless heat removes one of its molecules, or takes one over the top of a scission on a metal (other than a β hydrogen's), within a second, which may only thin it, and the precursor then has no rate. Nor has it where a form that wouldn't last crosses such a top, or loses one of two fragments other than H, sooner than it returns to the gas. Otherwise, where no form stays the surface is taken to be clean, though a few molecules may still break there, and where only another form does, whose layer wasn't calculated, the precursor has no rate. A layer is full by our own cut-off on what a further molecule gains, and a missing molecule's site is as it was before the inhibitor came. Further bonds, cross-links and reactions of a molecule's leftover ligands are left out, and only a few sorts of loss were searched. A form that has given off a by-product is assumed not to return, though on a hydroxylated oxide it might, by taking a neighbouring OH's proton.", "the_inhibitor's_fate": {"W(110)": {"note": "These leave out a possible way of decomposing, which wasn't searched.", "r²SCAN+rVV10": ["thins or decomposes", "thins or decomposes", "thins or decomposes"], "rev-vdW-DF2": ["thins or decomposes", "thins or decomposes", "thins or decomposes"], "optB88-vdW": ["thins or decomposes", "thins or decomposes", "thins or decomposes"]}, "SiO₂": {"r²SCAN+rVV10": ["stays", "stays", "stays"], "rev-vdW-DF2": ["stays", "stays", "stays"], "optB88-vdW": ["stays", "stays", "stays"], "HSE06-D3(BJ)": ["stays", "stays", "stays"], "ωB97M-V": ["stays", "stays", "stays"]}}, "log10_of_the_precursor's_uptake_on_W(110)_over_that_on_SiO₂": {"without the inhibitor": {"r²SCAN+rVV10": [0.0, 0.0, 0.0], "rev-vdW-DF2": [0.0, 0.0, 0.0], "optB88-vdW": [0.0, 0.0, 0.0], "spread": [0.0, 0.0, 0.0]}}, "at_250_C": {"the inhibitor": "By r²SCAN+rVV10, on W(110) the inhibitor thins or decomposes, and on SiO₂ it stays. On W(110) heat breaks up a better-held molecule of the layer in very roughly 10^-6 s (C₄H₁₂NSi* → CH₃* + C₃H₉NSi*, +0.5 eV), though its fragments may rejoin. What that leaves can differ from the calculated gap. On W(110) H₂O removes a better-held molecule of the layer in about 10^1 s (C₄H₁₂NSi* + H₂O → C₄H₁₃NOSi + H*, +0.5 eV), which may only thin it, as it's crowded. What that leaves can differ from the calculated gap. On SiO₂ one more molecule would still lower the free energy, by up to 0.5 eV, so a real layer may be denser, and may block better. On SiO₂ each of its molecules keeps a reactive group on its Si, whose further reactions are left out.", "without the inhibitor": "By r²SCAN+rVV10, on W(110) the precursor binds by 4.2 eV and stays, and is assumed to be taken up at every collision, which is an upper limit, as any barrier on its way in is left out. On SiO₂ the precursor is taken up by reacting (O–H* + Zr(NMe₂)₄ → O–Zr(NMe₂)₃* + HNMe₂, with further changes of bonds), at about 10^4 s⁻¹. On SiO₂ DFT didn't search for a barrier on the way to that path's start, so the rate may be too high. Its calculated uptake is within tenfold on the two by all 3 methods. It's over 1 s⁻¹ on both by all 3 methods."}}, "run_times": {"about": "Measured hours of all the calculations that this pair draws on, most of which other records share. A card is a GPU.", "programs": ["dft", "dft", "PET-MAD-S 1.6.0", "simple-dftd3 1.7"], "r²SCAN+rVV10": {"core_hours": 1705.21}, "rev-vdW-DF2": {"core_hours": 153.37}, "optB88-vdW": {"core_hours": 153.21}, "HSE06-D3(BJ)": {"core_hours": 55.21, "card_hours": 0.07}, "ωB97M-V": {"core_hours": 110.01, "card_hours": 0.12}, "searches, and other runs": {"core_hours": 704.93, "card_hours": 0.23}}}